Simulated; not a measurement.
{"material": "amorphous Sc₀.₈Y₀.₂O₁.₅ on monolayer MoS₂", "family": "amorphous insulators on monolayer channels", "design": {"channel": "MoS2", "host": "Sc", "guest": "Y", "share": 0.2, "nitrogen": 0}, "what": "one cell of amorphous Sc₀.₈Y₀.₂O₁.₅", "formula": "Sc32Y8O60", "method": "Quenched from the melt with the learned potential PET-MAD, which also gave the vibrations, and relaxed with its cell in r²SCAN (our DFT code). The gap with vibrations is from one snapshot, so its difference from the gap at rest is noisy. A gap is at Γ. It passes over one filled level for every 20 anions, and up to as many empty ones that are spread over fewer than ten atoms. Our DFT code is version 0.2.0, and VASP is version 6.6.1, in our patched build r10. PET-MAD gives forces in two ways, as the gradient of its energy and by a quicker direct prediction, which needn't agree with it. This cell was quenched with the gradient, and the glasses in the method's own check against measurements with the direct forces. The optical permittivity is from r²SCAN in VASP.", "check_against_measurements": {"summary": "This method failed its check, against 20 barriers for holes by photoemission on MoS₂ and WS₂ of one or more layers. A change of insulator was 1.31 eV off (root mean square), where 0.5 was allowed and predicting no change gives 1.28. The values were 1.0 eV off, and the worst, one each of TiO₂ and ZnO, 2.5 eV. Three changes of channel on silica were 0.95 eV off, against 0.57. Six conduction edges by internal photoemission were from 0.4 eV too low to 1.4 eV too high. These figures are from before hydrogen was tethered to the anions in the melt. The channel's gap, which the barrier for electrons subtracts, is unchecked, as are the density, the permittivity and the bonds.", "properties": {}}, "caveats": ["By our own rule, a cell is partly crystallised if its cations' strongest Bragg peak is over half a perfect crystal's. Glassy ones have 0.15 to 0.4 of it, and some lie between.", "The hybrid's gaps of these glasses can miss those of real films by about 2 eV either way. Silica's is 9.9 eV against a measured 8.9 (Afanas'ev and Stesmans, 2000)."], "quench_ps": 13.8, "partly_crystallised": false, "density_g_cm3": 3.822, "optical_permittivity_zz": 3.953, "gap_ev": {"r2scan": 4.33, "hse06": 5.409, "dielectric_dependent_pbe0": 6.185, "dielectric_dependent_pbe0_with_vibrations": 6.062}, "cations": {"Sc": {"anions_around": 5.562, "median_bond_angstrom": 2.091}, "Y": {"anions_around": 6.625, "median_bond_angstrom": 2.299}}, "largest_force_left_ev_angstrom": 0.054, "structure_from_learned_potential": {"lattice_angstrom": [[11.181, 0.0, 0.0], [0.0, 11.181, 0.0], [0.0, 0.0, 11.181]], "sites_fractional": [["Sc", 0.9094, 0.8878, 0.178], ["Sc", 0.6087, 0.6653, 0.8129], ["Sc", 0.8326, 0.2135, 0.2099], ["Sc", 0.3576, 0.5599, 0.6887], ["Sc", 0.1218, 0.4179, 0.5455], ["O", 0.3828, 0.138, 0.4675], ["O", 0.4199, 0.4007, 0.6343], ["Sc", 0.6027, 0.4179, 0.2464], ["O", 0.076, 0.5722, 0.1461], ["O", 0.142, 0.0491, 0.7649], ["O", 0.0006, 0.4071, 0.4099], ["O", 0.1471, 0.0538, 0.4025], ["O", 0.8215, 0.406, 0.8754], ["Sc", 0.9838, 0.2005, 0.9791], ["O", 0.9539, 0.6712, 0.6452], ["O", 0.0004, 0.5625, 0.9036], ["O", 0.7957, 0.8543, 0.0324], ["O", 0.2189, 0.3911, 0.0698], ["Sc", 0.4986, 0.7933, 0.5934], ["O", 0.5788, 0.0262, 0.9471], ["Y", 0.7602, 0.2808, 0.7424], ["O", 0.9466, 0.0594, 0.2303], ["Sc", 0.6403, 0.9046, 0.3288], ["O", 0.7905, 0.1393, 0.051], ["Sc", 0.2382, 0.2134, 0.4119], ["O", 0.4313, 0.7182, 0.7518], ["Sc", 0.1532, 0.7247, 0.169], ["Sc", 0.0393, 0.9182, 0.4422], ["O", 0.5272, 0.2435, 0.2212], ["O", 0.8844, 0.1941, 0.5861], ["O", 0.2832, 0.6584, 0.0349], ["O", 0.0532, 0.8389, 0.283], ["O", 0.3119, 0.937, 0.9294], ["Y", 0.7804, 0.998, 0.9054], ["O", 0.4646, 0.6192, 0.5397], ["Sc", 0.4296, 0.9873, 0.0544], ["Sc", 0.8984, 0.5269, 0.7533], ["Y", 0.5331, 0.076, 0.7518], ["O", 0.2079, 0.5765, 0.5868], ["O", 0.7239, 0.3623, 0.1213], ["Sc", 0.5791, 0.481, 0.5857], ["O", 0.5593, 0.5055, 0.771], ["O", 0.2096, 0.2152, 0.2312], ["O", 0.1099, 0.2643, 0.8713], ["O", 0.7573, 0.4378, 0.6141], ["Sc", 0.3809, 0.8448, 0.2918], ["Sc", 0.671, 0.7316, 0.1145], ["Sc", 0.1374, 0.0505, 0.2092], ["O", 0.1624, 0.8632, 0.5574], ["O", 0.8843, 0.9125, 0.5361], ["Sc", 0.8579, 0.3483, 0.4908], ["O", 0.3045, 0.4908, 0.8438], ["O", 0.1616, 0.2372, 0.5779], ["Sc", 0.9092, 0.7219, 0.9521], ["O", 0.4271, 0.9469, 0.6553], ["O", 0.547, 0.4157, 0.4193], ["O", 0.5952, 0.2508, 0.8366], ["O", 0.5278, 0.8825, 0.1843], ["O", 0.6884, 0.056, 0.3971], ["Sc", 0.2441, 0.1403, 0.8972], ["Sc", 0.1209, 0.7213, 0.6528], ["Y", 0.2659, 0.0363, 0.6088], ["O", 0.7683, 0.811, 0.2603], ["O", 0.7903, 0.6719, 0.82], ["O", 0.2339, 0.3983, 0.3958], ["O", 0.1788, 0.7621, 0.8165], ["Sc", 0.1706, 0.5207, 0.9645], ["Sc", 0.7733, 0.0556, 0.5605], ["Sc", 0.0381, 0.2087, 0.7112], ["Y", 0.1029, 0.4037, 0.2334], ["O", 0.895, 0.1536, 0.8289], ["O", 0.3639, 0.1819, 0.7727], ["O", 0.6365, 0.1798, 0.6062], ["O", 0.2945, 0.6936, 0.2921], ["O", 0.4089, 0.4564, 0.2189], ["O", 0.4759, 0.3889, 0.0049], ["O", 0.4996, 0.8527, 0.4235], ["O", 0.3821, 0.1567, 0.0286], ["O", 0.6577, 0.743, 0.6462], ["Sc", 0.4422, 0.3561, 0.8163], ["Sc", 0.8539, 0.4581, 0.038], ["Sc", 0.3573, 0.3003, 0.1377], ["Y", 0.6037, 0.2256, 0.0287], ["O", 0.7183, 0.9747, 0.7181], ["O", 0.9911, 0.3911, 0.6683], ["O", 0.9344, 0.8718, 0.8279], ["O", 0.2861, 0.9468, 0.1838], ["O", 0.7557, 0.2986, 0.3534], ["O", 0.0995, 0.0665, 0.0164], ["Sc", 0.8278, 0.8037, 0.6802], ["Sc", 0.4458, 0.5576, 0.0703], ["O", 0.9589, 0.3175, 0.1236], ["Sc", 0.1003, 0.9141, 0.8916], ["Y", 0.5589, 0.2076, 0.4252], ["Sc", 0.3419, 0.7642, 0.8971], ["Y", 0.369, 0.5355, 0.3903], ["O", 0.807, 0.6231, 0.0677], ["O", 0.0416, 0.8175, 0.047], ["O", 0.5301, 0.7046, 0.976], ["O", 0.5849, 0.5919, 0.187]]}, "structure_after_r2scan": {"lattice_angstrom": [[11.09, 0.391, 0.101], [0.391, 10.774, 0.025], [0.101, 0.025, 11.323]], "sites_fractional": [["Sc", 0.907, 0.9119, 0.1518], ["Sc", 0.6403, 0.6437, 0.8136], ["Sc", 0.8299, 0.2025, 0.2136], ["Sc", 0.341, 0.5948, 0.6904], ["Sc", 0.0787, 0.4548, 0.5387], ["O", 0.3838, 0.1595, 0.4914], ["O", 0.4311, 0.4313, 0.6614], ["Sc", 0.5883, 0.4003, 0.2597], ["O", 0.1244, 0.5856, 0.1474], ["O", 0.1454, 0.0624, 0.7585], ["O", 0.9651, 0.4254, 0.4046], ["O", 0.199, 0.0416, 0.3817], ["O", 0.8377, 0.3818, 0.9037], ["Sc", 0.9466, 0.2181, 0.9591], ["O", 0.9749, 0.6078, 0.6347], ["O", 0.0622, 0.5742, 0.8826], ["O", 0.81, 0.8394, 0.0036], ["O", 0.2188, 0.3664, 0.0236], ["Sc", 0.5235, 0.7985, 0.5947], ["O", 0.5696, 0.9995, 0.9526], ["Y", 0.7342, 0.2928, 0.7504], ["O", 0.963, 0.0693, 0.2619], ["Sc", 0.625, 0.9222, 0.3242], ["O", 0.8157, 0.0882, 0.0644], ["Sc", 0.2406, 0.2351, 0.4153], ["O", 0.4798, 0.712, 0.7517], ["Sc", 0.1745, 0.7604, 0.1732], ["Sc", 0.0221, 0.9386, 0.4208], ["O", 0.497, 0.2451, 0.245], ["O", 0.9043, 0.1376, 0.5504], ["O", 0.3149, 0.6893, 0.0496], ["O", 0.0311, 0.8379, 0.2739], ["O", 0.3149, 0.9326, 0.914], ["Y", 0.7649, 0.9837, 0.8849], ["O", 0.4387, 0.6483, 0.5436], ["Sc", 0.4038, 0.9763, 0.0581], ["Sc", 0.9466, 0.4846, 0.7908], ["Y", 0.4983, 0.0738, 0.7775], ["O", 0.2026, 0.5868, 0.5806], ["O", 0.7003, 0.31, 0.1263], ["Sc", 0.576, 0.506, 0.5832], ["O", 0.6183, 0.4702, 0.7845], ["O", 0.195, 0.2492, 0.2366], ["O", 0.0628, 0.2955, 0.842], ["O", 0.697, 0.3592, 0.5704], ["Sc", 0.3482, 0.9083, 0.3251], ["Sc", 0.7086, 0.721, 0.1014], ["Sc", 0.1366, 0.0829, 0.1943], ["O", 0.1398, 0.8798, 0.5482], ["O", 0.8853, 0.8676, 0.5249], ["Sc", 0.8515, 0.3143, 0.4849], ["O", 0.3565, 0.5429, 0.8726], ["O", 0.1392, 0.2488, 0.5631], ["Sc", 0.9457, 0.7189, 0.9384], ["O", 0.4207, 0.9456, 0.6584], ["O", 0.5213, 0.4375, 0.4239], ["O", 0.5981, 0.2278, 0.8664], ["O", 0.4942, 0.952, 0.2102], ["O", 0.6836, 0.0526, 0.4219], ["Sc", 0.22, 0.2119, 0.9157], ["Sc", 0.1001, 0.7424, 0.6577], ["Y", 0.2568, 0.0312, 0.5955], ["O", 0.7581, 0.8365, 0.2293], ["O", 0.8229, 0.6431, 0.819], ["O", 0.2036, 0.4268, 0.3957], ["O", 0.2261, 0.7559, 0.7826], ["Sc", 0.2028, 0.5445, 0.9848], ["Sc", 0.7715, 0.0197, 0.5745], ["Sc", 0.0193, 0.1935, 0.6916], ["Y", 0.0706, 0.4257, 0.2375], ["O", 0.8747, 0.1368, 0.8134], ["O", 0.3587, 0.2235, 0.8035], ["O", 0.6351, 0.1391, 0.6473], ["O", 0.2886, 0.7424, 0.3144], ["O", 0.4021, 0.488, 0.2174], ["O", 0.478, 0.3813, 0.0219], ["O", 0.4996, 0.8579, 0.4264], ["O", 0.3693, 0.1556, 0.0495], ["O", 0.6759, 0.666, 0.6169], ["Sc", 0.4591, 0.3758, 0.8346], ["Sc", 0.7953, 0.4471, 0.0639], ["Sc", 0.3499, 0.3175, 0.1491], ["Y", 0.5791, 0.1861, 0.0532], ["O", 0.7138, 0.8974, 0.7134], ["O", 0.9294, 0.3666, 0.6508], ["O", 0.9842, 0.8348, 0.791], ["O", 0.2576, 0.9388, 0.1661], ["O", 0.7389, 0.2912, 0.3485], ["O", 0.0964, 0.1044, 0.0113], ["Sc", 0.8322, 0.7438, 0.653], ["Sc", 0.4698, 0.5629, 0.0683], ["O", 0.9357, 0.3248, 0.1298], ["Sc", 0.1309, 0.922, 0.8776], ["Y", 0.5649, 0.224, 0.4728], ["Sc", 0.3732, 0.7546, 0.8897], ["Y", 0.3421, 0.5645, 0.3988], ["O", 0.8582, 0.6129, 0.0708], ["O", 0.0534, 0.8377, 0.0312], ["O", 0.5647, 0.6997, 0.976], ["O", 0.6385, 0.5524, 0.1551]]}, "run_times": ["r²SCAN and HSE06 on the channel in our DFT code, 2 runs (3 to 12 atoms): 8 to 30 s each on 16 vCPUs (AMD EPYC, Intel Xeon).", "melt and quench of the film with PET-MAD, 16 runs (127 atoms): 1,062 to 2,477 s each on 4 vCPUs (AMD EPYC, Intel Xeon).", "relaxation of the sheet on the film with PET-MAD and D3, 16 runs (163 atoms): 277 to 875 s each on 4 vCPUs (AMD EPYC, Intel Xeon).", "r²SCAN+rVV10 relaxation of the stack in our DFT code, 16 runs (163 atoms): 62 to 233 s each on 16 vCPUs (AMD EPYC, Intel Xeon).", "melt, quench and vibrations of the glass with PET-MAD, on its energy's gradient, 6 runs (100 atoms): 3,482 to 4,461 s each on 4 vCPUs (AMD EPYC).", "r²SCAN relaxation of the glass in our DFT code, 6 runs (100 atoms): 92 to 617 s each on 16 vCPUs (AMD EPYC, Intel Xeon).", "levels of the glass in our DFT code, once with HSE06 and twice with dielectric-dependent PBE0, 6 runs (100 atoms): 216 to 330 s each on 16 vCPUs (AMD EPYC, Intel Xeon)."]}